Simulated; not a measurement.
{"formula": "La2AuSe", "space_group": "Cmcm", "property": "plasma frequency and Fermi velocity", "method": {"name": "r²SCAN+rVV10", "program": "The DFT code and BoltzTraP2 26.3.1", "known_error": "In our tests on 28 metals, its plasma frequencies missed the measured ones by 13% in the median and were mostly too high, most of all in the magnets Fe and FeSn, at 1.7 and 2.6 times the measured."}, "notes": ["BoltzTraP2 interpolated the bands from 440 irreducible k-points. The sums over the Fermi surface are at 300 K, without spin–orbit coupling. The plasma frequency is Drude's, unscreened. All electrons are taken to have one mean free path λ, which isn't calculated. Correlations that make electrons heavier are left out."], "structure": {"cell": {"a": 4.112, "b": 24.3, "c": 4.486}, "sites": [["La", "4c", 0, 0.0659, 0.25], ["La", "4c", 0, 0.3146, 0.25], ["Au", "4c", 0, 0.456, 0.25], ["Se", "4c", 0, 0.1902, 0.25]], "relaxed_in": "r²SCAN+rVV10", "starting_structure": "a calculated one from the Alexandria database"}, "values": {"plasma_frequency_eV": 3.15, "rms_fermi_velocity_1e5_m_per_s": 4.39, "resistivity_times_mean_free_path_1e-16_ohm_m2": 22.8, "lowest_plasma_frequency_eV": 1.41, "highest_plasma_frequency_eV": 3.85, "resistivity_times_mean_free_path_along_best_axis_1e-16_ohm_m2": 16.0, "resistivity_times_mean_free_path_along_worst_axis_1e-16_ohm_m2": 93.6}, "ground_state": {"method": "r²SCAN+rVV10", "program": "dft", "energy_above_hull_meV_per_atom": 39, "magnetic_order": "none"}, "notes_on_the_results": {"notes": ["The plasma frequency is 3.85 eV along c, 3.61 along a and 1.41 along b, with a root mean square of 3.15. On their own k-mesh, these sums have 0.55 states per eV and atom at the Fermi level.", "The resistivity times λ is 16.0 × 10⁻¹⁶ Ω m² along c, 17.2 along a and 93.6 along b, with a harmonic mean of 22.8."]}, "run_times": {"this_property": ["r²SCAN+rVV10 single point with band energies, 5 runs (8 atoms, 200 k-points): from 11 s (bands at 85 k-points) to 31 s (bands at 440 k-points) on 16 vCPUs (AMD EPYC), summing to 1.8 min.", "BoltzTraP2, band interpolation and Boltzmann transport, 3 runs (8 atoms, 6 bands): from 4 s (85 irreducible k-points) to 6 s (440 irreducible k-points) on 4 vCPUs (AMD EPYC), summing to 14 s.", "Together these used 30 vCPU-minutes."]}}